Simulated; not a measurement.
{"formula": "MgZrMn4", "space_group": "F-43m", "property": "optical response and colour of a metal", "method": {"name": "r²SCAN", "program": "dft", "known_error": "In our tests on 21 metals, its reflectance near 633 nm missed the measured one by 4 percentage points in the median, but by 19 to 28 in copper, TiN and AuAl₂, and in an earlier test by 38 in VN."}, "notes": ["The spectrum is that of independent particles, without local fields or spin–orbit coupling. The free electrons' damping isn't calculated, but taken as 0.1 eV. The transitions between bands are smeared by 0.1 eV, and their lifetimes, which would smooth peaks and dips, are left out.", "A reflectance is a flat surface's at normal incidence, and the colour is that of its mirror reflection in daylight. They and ε are means over polarisations. The film is free-standing and has that mean ε, and the sunlight is AM1.5G. The sphere is far smaller than the wavelength, and a value for a range is a mean over photon energy.", "These are the figures of the magnetic order that is given, and can change much with that order. The plasma energy and colour can be far off if the moments are false. Its magnetic order, with its orbitals, has less symmetry than the structure, and so adds to any difference between polarisations. Domains, or warmth, would average that part out.", "The lowest plasmon is taken as the first energy at which ε₁ rises through zero with an ε₂ under 2, or under 5 if that zero is sharp. The strongest peak of energy loss can lie far higher. Over 8 eV ε₁ often grazes zero, so the plasmon can be many eV wide, and another zero could have counted. Its energy hasn't been tested against measurement.", "The remaining notes are on the crystal's structure and ground state.", "r²SCAN can give a metal moments that are too large, or that the real one lacks, and can choose the wrong order.", "r²SCAN's large moments on Mn made several metals' volumes over 5% too large in our tests."], "caution": "The crystal's structure or ground state is in some doubt; see the notes after the results.", "structure": {"cell": {"a": 7.346}, "sites": [["Mg", "4a", 0, 0, 0], ["Zr", "4c", 0.25, 0.25, 0.25], ["Mn", "16e", 0.6248, 0.6248, 0.6248]], "relaxed_in": "r²SCAN", "starting_structure": "a calculated one from the Alexandria database"}, "values": {"unscreened_plasma_energy_of_free_electrons_eV": 1.94, "polarisation_of_plasmon_and_onset": "in the direction in which the crystal conducts best", "lowest_plasmon_eV": 14.75, "interband_onset_eV": null, "reflectance_percent": {"450 nm": 53, "550 nm": 56, "633 nm": 62, "650 nm": 62}, "permittivity_at_633_nm": {"ε1": -7.1, "ε2": 23}, "interband_ε2": {"0.5 eV": 87, "0.75 eV": 61, "1 eV": 49, "1.25 eV": 32, "1.5 eV": 29, "2 eV": 22, "3 eV": 13, "5 eV": 6.8}, "plasmonic_quality_−ε1/ε2_at_633_nm": 0.31, "colour_CIELAB": {"L*": 80, "a*": 3, "b*": 4, "C*": 5}, "sunlight_absorbed_by_an_opaque_piece_percent": 39, "daylight_through_a_10_nm_film_percent": 24, "width_of_hyperbolic_range_eV": null, "absorption_of_a_small_sphere_in_water_um2_per_um3": {"400 to 700 nm": 16, "700 to 1350 nm": 4.5}, "mean_interband_ε2_from_800_to_2500_nm": 48}, "ground_state": {"method": "r²SCAN", "program": "dft", "energy_above_hull_meV_per_atom": 71, "magnetic_order": "antiferromagnetic"}, "notes_on_the_results": {"notes": ["The free electrons' plasma energy is 1.94 eV (2.1 along a, 2.1 along b and 1.6 along c). The plasmon is given for light polarised in the direction in which the crystal conducts best. With the transitions between bands, the lowest plasmon lies at 14.75 eV, where that polarisation's ε₁ rises through zero and ε₂, with the free electrons' part, is 0.92.", "For light polarised in the direction in which the crystal conducts best, the ε₂ of the transitions between bands is already over 1 at 0.3 eV, the lowest energy that is looked at, so no onset is given. A clear window, in which it stays under 1 just above the plasmon, is looked for only where the plasmon lies under 5 eV.", "The absorption of a small sphere of it in water has no strong, clear peak between 0.5 and 5 eV, but rises to 78 μm² per μm³ by 5 eV. The sphere's plasmon needs ε₁ near −3.5 and a small ε₂.", "From 0.33 eV to 1.05 eV, ε₁ is negative for one polarisation and positive for another, and that is the widest of several such stretches. But to count as hyperbolic it has to be larger in size than ε₂ in both, and no such range is 0.05 eV wide. Within that stretch it comes nearest at 0.92 eV, where ε is −11 + 54i along a and 11 + 54i along c.", "The order of its spins splits polarisations that the structure makes alike, so its contrast between polarisations and any hyperbolic range may owe something to that order, and aren't given as values.", "The remaining notes are on the crystal's structure and ground state.", "In its magnetic order, a distortion strains the crystal by up to 0.5% and shifts atoms by up to 0.03 Å, which is averaged out in the structure that is given."]}, "run_times": {"this_property": ["r²SCAN single point with independent-particle optics (12 atoms, 490 k-points, 245-point k-mesh for the optics, 194 bands, k·p interpolation between the k-points, spin-polarised): 1.8 min on 16 vCPUs (AMD EPYC)."]}}